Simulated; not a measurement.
{"formula": "AgBSe2", "space_group": "I-42d", "property": "point defect", "of": {"defect": "interstitial H"}, "method": {"name": "HSE06 supercell at one k-point, with the atoms held where r²SCAN left them after a search in PBEsol, and corrected for its size", "program": "VASP 6.6.1, with our DFT code for the band gap and the permittivities, and pydefect 0.10.1 for the correction", "known_error": "Hydrogen's levels were 0.09 eV from measured ones on average in eight semiconductors."}, "notes": ["Charges from +1 to −1 were calculated, in a supercell of 48 atoms whose images lie 10.2 Å apart. There, at one mean-value k-point, away from Γ, VASP relaxed eleven defect structures with PBEsol, and then, with r²SCAN, the best at each charge that the defect held. A relaxation stops, often at its first step in the second functional, once it is predicted to gain under 4 meV more in the first or 8 meV in the second, and that gain is counted. One that runs out of steps may have up to 50 meV left. The size correction (after Kumagai and Oba) uses a static permittivity of 9.3 to 10.8 by axis.", "Only its likeliest places were calculated, so a lower one may have been missed. Only the nearest neighbours are listed, so longer bonds may be left out.", "The remaining notes are on the crystal's structure and ground state.", "r²SCAN puts Cu's and Ag's filled d levels too high, so such a compound's gap is typically 0.6 to 1.1 eV too narrow, and can close."], "caution": "Some of these results are doubtful; see the notes after them.", "structure": {"cell": {"a": 5.79, "c": 9.119}, "sites": [["Ag", "4a", 0, 0, 0], ["B", "4b", 0, 0, 0.5], ["Se", "8d", 0.3302, 0.25, 0.125]], "relaxed_in": "r²SCAN", "starting_structure": "a calculated one from the Alexandria database"}, "values": {"host_band_gap_eV": 2.62, "stable_charges": [1, -1], "transition_levels": [{"charges": "+1/-1", "above_valence_band_eV": 0.77, "below_conduction_band_eV": 1.85}]}, "ground_state": {"method": "r²SCAN", "program": "our DFT code", "energy_above_hull_meV_per_atom": 54, "magnetic_order": "none"}, "notes_on_the_results": {"notes": ["VASP then ran HSE06 on three of the defect's structures and on the perfect cell, with the atoms held. Those are the states that were stable in r²SCAN or might become so, and the hybrid hasn't tested any other charge. The valence-band top is the perfect cell's highest level, moved by r²SCAN's step from its k-point to the true top, and the gap of 2.6 eV is HSE06's by our DFT code.", "As the Fermi level rises through the gap, the defect's charge goes from +1 to −1. (+1/−1) lies 0.77 eV above the valence-band top and 1.85 eV below the conduction-band bottom. It takes more than one electron at once (negative U), and there the charge 0 lies 0.27 eV higher.", "Counting from the valence-band top, the study from r²SCAN's energies, in the same gap, has (+1/−1) at 0.67 eV.", "At a charge of +1, it has 1 Se at 1.53 Å, and one Ag atom has moved 0.7 Å away from it. At a charge of −1, it has 1 B at 1.17 Å, and one B atom has moved 1.2 Å towards it.", "HSE06 often makes so wide a gap too narrow, by a few tenths of an eV or, in the widest, by over 2 eV, so levels may lie further from one edge or both than is given, and one just inside the true gap may be missed."]}, "run_times": {"this_property": ["Our DFT code, r²SCAN single point (8 atoms, 75 k-points): 8 s on 4 vCPUs (Intel Xeon Platinum 8488C).", "Our DFT code, HSE06 single point with band energies (8 atoms, 75 k-points, bands at 5 k-points): 72 s on 16 vCPUs (Intel Xeon).", "Our DFT code, r²SCAN single point with band energies (8 atoms, 5×5×5 k-mesh, bands at 4 k-points): 7 s on 4 vCPUs (Intel Xeon).", "Our DFT code, r²SCAN DFPT Γ-point phonons, permittivity and Born charges with their ground state (8 atoms, 5×5×5 k-mesh, further k-points of its own for the field's response): 32 s on 16 vCPUs (AMD EPYC).", "pydefect, finite-size charge corrections, 13 runs: 2 to 3 s each on 4 vCPUs (AMD EPYC), summing to 35 s.", "Its runs, timed or not, include those on the perfect crystal, and the semilocal search for the defect's structures."]}}